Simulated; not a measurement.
{"formula": "WTe2", "space_group": "P6_3/mmc", "property": "dielectric response", "method": {"name": "r²SCAN perturbation theory for the field, and r²SCAN+rVV10 finite displacements for the vibrations, at 0 K", "program": "dft", "known_error": "In our tests against measurements, in r²SCAN, electronic permittivities over 5, in transition metals' compounds, were typically 16% too high (12 crystals), and static ones under 20 in those compounds were 13% off (10, mostly measured at room temperature)."}, "notes": ["In our tests on crystals that have gaps under 1.5 eV and no Pb or Bi, the electronic permittivity was up to 40% off.", "The indices and the reflectance, at normal incidence, hold well below the gap and above the vibrations, and the polarisability is by Clausius and Mossotti's relation. A single permittivity is a mean over directions, and the single index and the reflectance follow from the mean electronic permittivity. The principal indices are listed lowest first, and the birefringence is their spread.", "Tensors have x along a and y in the plane of a and b, and a Born tensor is that of the atom at its site's listed position, with a row for each direction of the field.", "The listed frequencies are harmonic, at Γ and transverse, with each degenerate set given once. Stability away from Γ wasn't calculated.", "The values leave out spin–orbit coupling.", "The remaining notes are on the crystal's structure and ground state.", "A real form can lie above another if it is made at high pressure or temperature. DFT can also misrank two forms, as r²SCAN puts rutile above anatase, and hcp Co above bcc.", "Without spin–orbit coupling, a narrow gap in r²SCAN+rVV10 of a compound of Sb, Te, Hg or Tl can be too wide as well as too narrow.", "With spin–orbit coupling a gap in r²SCAN+rVV10 is usually too narrow, so it needn't be nearer the real one than the gap without."], "caution": "The crystal's structure or ground state is in some doubt; see the notes after the results.", "values": {"static_permittivity": 15.1, "electronic_permittivity": 14.4, "ionic_permittivity": 0.69, "refractive_index": 3.8, "principal_refractive_indices": [2.858, 4.194, 4.194], "birefringence": 1.336, "reflectance_below_the_gap": 0.34, "electronic_polarisability_Å3_per_formula_unit": 15.0, "static_permittivity_tensor": [[18.5, 0, 0], [0, 18.5, 0], [0, 0, 8.31]], "electronic_permittivity_tensor": [[17.6, 0, 0], [0, 17.6, 0], [0, 0, 8.17]], "born_charges_e": [{"site": "W", "mean": -2.08, "tensor": [[-2.53, 0, 0], [0, -2.53, 0], [0, 0, -1.17]]}, {"site": "Te", "mean": 1.04, "tensor": [[1.26, 0, 0], [0, 1.26, 0], [0, 0, 0.59]]}], "infrared_active_frequencies_cm-1": [200, 244], "permittivity_that_each_adds": [0.64, 0.05], "other_optical_frequencies_cm-1": [22, 32, 123, 125, 180, 184, 199, 247], "highest_polar_longitudinal_frequency_cm-1": 246}, "structure": {"cell": {"a": 3.539, "c": 14.211}, "sites": [["W", "2c", "1/3", "2/3", 0.25], ["Te", "4f", "1/3", "2/3", 0.6234]], "relaxed_in": "r²SCAN+rVV10", "starting_structure": "a calculated one from the Materials Project"}, "ground_state": {"method": "r²SCAN+rVV10", "program": "dft", "energy_above_hull_meV_per_atom": 30, "magnetic_order": "none"}, "notes_on_the_results": {"notes": ["Of the 0.69 that the ions add to the mean permittivity, 0.64 comes from the vibration at 200 cm⁻¹ (kinetic energy 58% W and 42% Te). The polar vibrations' mean frequency, weighted by what each adds and taken over inverse squares, is 202 cm⁻¹.", "The lowest optical vibration's kinetic energy is 58% Te and 42% W, and the highest one's 57% W and 43% Te.", "The structure's symmetry forbids piezoelectricity.", "The remaining notes are on the crystal's structure and ground state.", "The crystal lies 30 meV per atom above another structure of this formula, one from the Materials Project in space group Pmn2_1."]}, "run_times": {"this_property": ["r²SCAN+rVV10 finite-difference Γ-point phonons with their ground state (6 atoms, 243 k-points): 52 s on 16 vCPUs (Intel Xeon).", "r²SCAN DFPT permittivity and Born charges with their ground state (6 atoms, 243 k-points, 400-point k-mesh for the field's response in a reduced basis): 59 s on 16 vCPUs (AMD EPYC).", "Together these used 30 vCPU-minutes."]}}